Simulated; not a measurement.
{"formula": "Mg11Mn2O13", "space_group": "Immm", "property": "relaxed structure and formation energy", "method": {"name": "r²SCAN+U (U = 1.7 eV on Mn)", "program": "dft", "known_error": "On oxides and halides with a U in our tests, it missed measured formation enthalpies by 0.03 eV per atom and volumes by 1% on average. Its competing phases and elements may have used one too. Put on one zero, their energies agreed within 0.13 meV per atom in nine of ten, but about one magnetic run in fifty ended in another state."}, "notes": ["A learned potential took the relaxation's first steps, and DFT finished it. No distortion of lower symmetry was looked for, except any that an order of spins or orbitals brings, so the crystal may be unstable against one.", "The hull is built from a list of measured and predicted phases of these elements, in the same method. Most of those were relaxed by a learned potential and then loosely by DFT, which in a few left the potential's cell as it was.", "The energies of the metals with a U, and of O₂, F₂ and Cl₂, each have a shift that is fitted to measured formation enthalpies.", "A label such as Mg1 counts that element's sites, in the structure's order.", "The formation energy is relative to hcp Mg, Mn's fitted energy and O₂'s fitted energy.", "Our list of phases has no other structure of this formula, so none was compared.", "The relaxed crystal is itself among the listed phases, one from the Materials Project.", "Its gap is called direct or indirect in the zone of the magnetic cell, which is twice as large as the crystal's primitive cell and folds its bands.", "In our tests on oxides of divalent Mn or Ni, the gap in r²SCAN with a U was mostly too narrow, by up to 1.8 eV.", "r²SCAN+U can choose the wrong magnetic order, or give one to a crystal that really has none."], "structure": {"cell": {"a": 2.995, "b": 4.248, "c": 39.133}, "sites": [["Mg", "2a", 0, 0, 0], ["Mg", "4i", 0, 0, 0.0755], ["Mg", "4i", 0, 0, 0.2314], ["Mg", "4i", 0, 0, 0.3072], ["Mg", "4i", 0, 0, 0.3861], ["Mg", "4i", 0, 0, 0.4621], ["Mn", "4i", 0, 0, 0.1534], ["O", "2d", 0.5, 0, 0.5], ["O", "4j", 0.5, 0, 0.0377], ["O", "4j", 0.5, 0, 0.1123], ["O", "4j", 0.5, 0, 0.1946], ["O", "4j", 0.5, 0, 0.2695], ["O", "4j", 0.5, 0, 0.3467], ["O", "4j", 0.5, 0, 0.4239]], "relaxed_in": "r²SCAN+U (U = 1.7 eV on Mn)", "before_relaxation": {"source": "a calculated one from the Materials Project", "space_group": "Immm", "cell": {"a": 3.039, "b": 4.302, "c": 39.596}, "sites": [["Mg", "2a", 0, 0, 0], ["Mg", "4i", 0, 0, 0.0758], ["Mg", "4i", 0, 0, 0.2315], ["Mg", "4i", 0, 0, 0.307], ["Mg", "4i", 0, 0, 0.3857], ["Mg", "4i", 0, 0, 0.4619], ["Mn", "4i", 0, 0, 0.1538], ["O", "2d", 0.5, 0, 0.5], ["O", "4j", 0.5, 0, 0.0379], ["O", "4j", 0.5, 0, 0.1127], ["O", "4j", 0.5, 0, 0.1947], ["O", "4j", 0.5, 0, 0.2694], ["O", "4j", 0.5, 0, 0.3463], ["O", "4j", 0.5, 0, 0.4236]]}}, "values": {"formation_energy_eV_per_atom": -2.868, "energy_above_hull_meV_per_atom": 13, "band_gap_eV": 3.31, "gap_is_direct": false, "least_direct_gap_eV": 3.49, "density_g_per_cm3": 3.9, "volume_Å3_per_atom": 9.57, "magnetic_order": "antiferromagnetic", "kind_of_order_is_decided_in_this_method": true, "net_moment_μB_per_formula_unit": 0.0, "dimensions_of_bonding": 3, "is_polar": false, "nearest_neighbours_Å": {"Mg–O": 2.08, "Mn–O": 2.12}, "neighbours": {"Mg1, Mg2, Mg3, Mg4, Mg5 and Mg6": "6 O at 2.08 to 2.15 Å [MgO₆ octahedron]", "Mn": "6 O (2 at 2.12 and 4 at 2.20 Å) [MnO₆ octahedron, angles 86 to 94°]", "O1, O2, O5 and O7": "6 Mg at 2.10 to 2.12 Å", "O3 and O4": "4 Mg at 2.08 to 2.13 Å and 2 Mn at 2.20 Å", "O6": "2 Mn at 2.12 Å and 4 Mg at 2.15 Å"}, "shortest_distances_of_other_pairs_Å": {"Mg–Mg": 2.96, "Mn–Mn": 3.0, "Mg–Mn": 3.02}, "lowest_mixture_of_other_formulas": [{"formula": "MgO", "space_group": "Fm-3m", "share_of_atoms": 0.846, "formation_energy_eV_per_atom": -3.047, "structure_is_from": "the Materials Project"}, {"formula": "MnO", "space_group": "Fm-3m", "share_of_atoms": 0.154, "formation_energy_eV_per_atom": -1.97, "structure_is_from": "the Materials Project"}], "energy_above_that_mixture_meV_per_atom": 13}, "notes_on_the_results": {"notes": ["Through their 6 O, Mg1 and Mg6 each share edges with 12 Mg, and corners with 6 Mg (Mg–O–Mg 180°). Through their 6 O, Mg2 and Mg3 each share edges with 11 Mg and 1 Mn, and corners with 4 Mg (Mg–O–Mg 178 to 180°) and 2 Mn. Through their 6 O, Mg4 and Mg5 each share edges with 8 Mg and 4 Mn, and corners with 6 Mg (Mg–O–Mg 176 to 180°). Through its 6 O, Mn shares edges with 10 Mg and 2 Mn, and corners with 4 Mg and 2 Mn (Mn–O–Mn 180°).", "Occupations of the d shells' natural orbitals, out of 1 for each spin, with U = 1.7 eV on Mn: Mn, majority 1.00 × 3, 0.99 × 2 and minority 0.12, 0.10, 0.04 × 3."]}, "run_times": {"relaxation_and_ground_state": ["The learned potential PET-OMat, first guess at the structure, which DFT may not use (26 atoms): 15 s on 4 vCPUs (Intel Xeon).", "r²SCAN+U single point, 3 runs (26 atoms, spin-polarised): from 44 s (80 k-points) to 59 s (192 k-points) on 4 vCPUs (Intel Xeon), summing to 2.7 min.", "r²SCAN+U single point, 14 runs (spin-polarised): from 9 s (26 atoms, 80 k-points, light settings) to 52 s (104 atoms, 36 k-points, light settings) on 16 vCPUs (AMD EPYC), summing to 5.3 min.", "r²SCAN+U relaxation (26 atoms, 80 k-points, spin-polarised, 5 steps): 31 s on 4 vCPUs (Intel Xeon 6975P-C).", "r²SCAN+U relaxation (52 atoms, 108 k-points, spin-polarised, 5 steps): 92 s on 16 vCPUs (AMD EPYC).", "r²SCAN+U single point with band energies, 2 runs (52 atoms, 108 k-points, spin-polarised): 66 s (bands at 29 k-points) and 84 s (bands at 62 k-points) on 16 vCPUs (AMD EPYC).", "Together these used 2.7 vCPU-hours."]}}